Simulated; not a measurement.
{"formula": "Zn2SeS", "space_group": "P3m1", "property": "point defect", "of": {"defect": "Se vacancy"}, "method": {"name": "HSE06 supercell at one k-point, with the atoms held where r²SCAN left them after a search in PBEsol, and corrected for its size", "program": "VASP 6.6.1, with our DFT code for the band gap and the permittivities, and pydefect 0.10.1 for the correction", "known_error": "Seven anion vacancies' levels were 0.5 eV from measured ones on average."}, "notes": ["Charges from +2 to −4 were calculated, in a supercell of 48 atoms whose images lie 10.1 Å apart. There, at one mean-value k-point, away from Γ, VASP relaxed 20 defect structures with PBEsol, and then, with r²SCAN, the best at each charge that the defect held. A relaxation stops, often at its first step in the second functional, once it is predicted to gain under 4 meV more in the first or 8 meV in the second, and that gain is counted. One that runs out of steps may have up to 50 meV left. The size correction (after Kumagai and Oba) uses a static permittivity of 8.7 to 9.2 by axis.", "Only the nearest neighbours are listed, so longer bonds may be left out.", "The remaining notes are on the crystal's structure and ground state.", "The gap in r²SCAN is typically 20 to 30% too narrow, by our tests."], "caution": "Some of these results are doubtful; see the notes after them.", "values": {"host_band_gap_eV": 2.66, "stable_charges": [2, 0, -2], "transition_levels": [{"charges": "+2/0", "above_valence_band_eV": 1.17, "below_conduction_band_eV": 1.49}, {"charges": "0/-2", "above_valence_band_eV": 2.64, "below_conduction_band_eV": 0.01}]}, "structure": {"cell": {"a": 3.903, "c": 6.411}, "sites": [["Zn", "1a", 0, 0, 0], ["Zn", "1b", "1/3", "2/3", 0.4775], ["Se", "1a", 0, 0, 0.6166], ["S", "1b", "1/3", "2/3", 0.1136]], "relaxed_in": "r²SCAN", "starting_structure": "a calculated one from the Open Quantum Materials Database"}, "ground_state": {"method": "r²SCAN", "program": "our DFT code", "energy_above_hull_meV_per_atom": 16, "magnetic_order": "none"}, "notes_on_the_results": {"notes": ["VASP then ran HSE06 on five of the defect's structures and on the perfect cell, with the atoms held. Those are the states that were stable in r²SCAN or might become so, and the hybrid hasn't tested any other charge. The valence-band top is the perfect cell's highest level, moved by r²SCAN's step from its k-point to the true top, and the gap of 2.7 eV is HSE06's by our DFT code.", "As the Fermi level rises through the gap, the defect's charge goes from +2 to 0, then −2. (+2/0) lies 1.17 eV above the valence-band top and 1.49 eV below the conduction-band bottom. It takes more than one electron at once (negative U), and there the charge +1 lies 0.49 eV higher. (0/−2) lies 2.64 eV above the valence-band top and 0.01 eV below the conduction-band bottom. It takes more than one electron at once (negative U), and there the charge −1 lies 0.16 eV higher.", "Counting from the valence-band top, the study from r²SCAN's energies, in the same gap, has (+2/0) at 1.11 eV; (0/−2) at 2.48 eV.", "At a charge of +2, its 4 nearest Zn (at first 2.42 to 2.46 Å away) move about 0.55 Å outwards. At a charge of 0, its 4 nearest Zn (at first 2.42 to 2.46 Å away) move by up to 0.6 Å outwards and 0.6 Å inwards. At a charge of −2, one Zn atom nearby moves 1.4 Å towards the site, and then has 3 Zn at 2.41 to 2.92 Å and 2 Se at 2.68 Å, while one other Zn atom moves 0.8 Å towards the site.", "That near the conduction-band bottom, and at so high a charge, (0/−2) may not lie in the gap at all, given the error of the correction for the cell's size.", "HSE06 often makes so wide a gap too narrow, by a few tenths of an eV or, in the widest, by over 2 eV, so levels may lie further from one edge or both than is given, and one just inside the true gap may be missed.", "The remaining notes are on the crystal's structure and ground state.", "Another structure of this formula, one from the Materials Project in space group P-4m2, lies 6 meV per atom below the crystal."]}, "run_times": {"this_property": ["Our DFT code, r²SCAN single point (4 atoms, 144 k-points): 4 s on 4 vCPUs (AMD EPYC).", "Our DFT code, HSE06 single point (4 atoms, 144 k-points): 11 s on 16 vCPUs (AMD EPYC).", "Our DFT code, r²SCAN single point with band energies (4 atoms, 288 k-points, bands at 4 k-points): 7 s on 4 vCPUs (AMD EPYC).", "Our DFT code, r²SCAN DFPT Γ-point phonons, permittivity and Born charges with their ground state (4 atoms, 240 k-points, further k-points of its own for the field's response): 36 s on 4 vCPUs (AMD EPYC).", "pydefect, finite-size charge corrections, 26 runs: 2 to 4 s each on 4 vCPUs (AMD EPYC), summing to 63 s.", "Its runs, timed or not, include those on the perfect crystal, and the semilocal search for the defect's structures."]}}